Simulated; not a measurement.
{"film": "amorphous In–Ga–Zn oxide (In:Ga:Zn = 2:3:1)", "defect": "one added H", "series": "Added H atoms in amorphous In–Ga–Zn oxide (In:Ga:Zn = 2:3:1), from site to site", "method": "Plane-wave PAW DFT in our DFT code, at the one k-point (¼, ¼, ¼) and at the film's own fixed lattice. r²SCAN found the structures, with the middle of a smooth cutoff at 330 eV in the searches and then at 540 eV. HSE06, DD-PBE0 and HISS are single points at those structures, at 510 eV. DD-PBE0 has 1/ε∞ = 0.282 of exact exchange, by the film's calculated ε∞, and HISS is a double range-separated hybrid. An even number of electrons was relaxed without spin, and then tested for a lower magnetic state in r²SCAN, but in the hybrids only at saddles with a narrow gap. \"HSE06, relaxed\" is no single point, but has each structure converged again in HSE06. At each charge DFT relaxed starting structures about the site, and for a full shell that stayed there a learned potential proposed more. The lowest form at the site was taken, which needn't be the lowest in the cell. Where hops were searched, it then settled, step by step, into any lower minimum that it reaches with its electrons kept, either over less than 0.2 eV or, if that minimum is no hop away, by a way no higher than its lowest hop. Values are for the settled form unless they say otherwise. H was searched throughout one sphere, of radius 3.5 Å about an O, so its forms lie at different places. At +1 it's a hydroxyl. At −1 it was searched as H⁻ on metal, and separately as a hydroxyl beside two electrons that metals trap within 4.2 Å of the H, and a level takes the lower of those in each method unless it says otherwise. That second search mostly began by drawing two metals together as the O between them made way. It had no learned potential, hops or settling, so how fast its form arises is unknown, and charge 0 wasn't started from it. A formation energy has the Fermi level at the conduction edge, counts O from ½O₂ and H from ½H₂ at rest, and has Kumagai and Oba's correction for a charge's images. A level (q/q′) is the Fermi level at which those charges tie. Levels are counted from the same method's conduction edge in the perfect cell, with its atoms at rest, so a negative one is in the gap and a positive one in the band. That edge is at Γ, from a 2×2×2 mesh. Electrons that spread over more than a quarter of the atoms are the band's, and give no value. Atoms' shares and charges, lengths and harmonic wavenumbers are r²SCAN's. A free energy adds the ideal gas and three modes for each atom that comes or goes, and no other change in the film's vibrations or edges. To see whether the glass itself had relaxed, each full shell's form was undone, with any missing O put back in the best of up to 25 holes. A form one hop away wasn't, and may include such a gain. It's the end of one of the lowest few hops, and others may end lower. In, Ga and Zn count as bonded to O within 2.65, 2.35 and 2.5 Å, and to H within 2.45, 2.2 and 2.25. A bond to O is broken or made if it passes that by 0.15 Å on both sides. Coordinates are in Å from the O, the vacant site, the H or the middle of two H.", "film's_making": "The film is modelled by 8 cubic, periodic and stoichiometric cells of 174 atoms, with no surface and no hydrogen of their own. A learned potential cooled each from a melt, at 10 K/ps from 1,900 to 700 K, at no pressure. r²SCAN relaxed the cells to zero pressure, though a cube keeps a shear stress of about 1 GPa, and aged them: it put a vacancy (neutral, and +2) or a proton at each O, or a hydride beside each metal atom, relaxed, undid that and relaxed again, and kept any form that was over 0.04 eV lower with no O–O or metal–metal bond. A wider search can still find lower ones. A sputtered or ALD film isn't made so, and its structure may differ.", "known_errors": "At 34 sites r²SCAN's search was repeated with twice the effort and another seed. Of their 60 forms, 49 kept their energy within 0.05 eV. Seven came out lower, by up to 0.4 eV (about 30% of r²SCAN's gap), and four higher, by up to 0.75. Forms in five compositions were relaxed again in cells eight times as large, in r²SCAN at the lower cutoff and with no new search. Some bare vacancies then gave their electrons to the band, and fell by 0.4 to 1.5 eV (30% of r²SCAN's gap or more), so the small cell can hold forms that a film wouldn't. They were all three neutral ones whose filled level lay within 0.3 eV of the conduction edge, three of 13 from there to 0.7, and seven of nine at +1 within 0.6, but none of 13 deeper forms. With electrons kept at the defect, 39 levels moved by 0.05 eV (root mean square; 4% of that gap), and 81 formation energies by 0.06, but 20 others, in which more than five atoms move over 0.5 Å, by 0.18 (15%). At the same structures, 16 r²SCAN levels differed in VASP by 0.04 eV, and 40 formation energies by 0.07 (root mean squares; 3 and 5% of the gap). From each method's conduction edge, 29 levels lay on average 0.57 eV higher in r²SCAN than in the RPA with G₀W₀'s edge, and 0.40 higher in HSE06 (19 and 14% of G₀W₀'s gap). DD-PBE0's and HISS's differed from the RPA's by 2 and 5% of it (root mean squares), though their gaps are 17% wider. Those tests were made before the hydroxyl was searched at −1. With about twice the starts its energy stayed within 0.05 eV at 17 of 24 sites, fell at six, by up to 0.3 eV (about 25% of r²SCAN's gap), and rose at one, by 0.4. A site then also starts from the whole cell's other minima, which lowered about one in eight, by a median of 0.3 eV and up to 1.2. Others may be missed by as much. In cells eight times as large, 20 forms with two electrons trapped beside one H were relaxed again too. Five of the nine whose filled level lay over r²SCAN's conduction edge or within 0.3 eV of it gave them to the band, but none of 11 deeper ones. With their electrons kept, their levels moved by 0.05 eV (root mean square; 3% of r²SCAN's gap). With the hydroxyl, 13 r²SCAN levels differed in VASP by 0.02 eV (2% of the gap), and 11 lay on average 0.57 eV over the RPA's, HSE06's 0.36 over, DD-PBE0's 0.04 under and HISS's 0.06 over (19, 12, 1 and 2% of G₀W₀'s gap). The correction for images puts its whole charge at the H, which by a model of two point charges lowers its level by about 0.02 eV.", "lab_check": "We found no measured thermodynamic level or formation energy of this defect in an amorphous film, so those and their trends with composition are unchecked. r²SCAN and HSE06 make H a shallow donor in crystalline ZnO, In₂O₃ and β-Ga₂O₃, as H or muonium is observed to be, while DD-PBE0 and HISS put its (+1/−1) level 0.3 eV under β-Ga₂O₃'s conduction edge. In dense amorphous InGaZnO₄ each method makes the lowest H⁺ stabler than the lowest H⁻ up to the conduction edge, in all eight cells, and in HSE06 no neutral atom was stable at any of 58 sites, as measured carriers and muons imply. A hydroxyl beside two trapped electrons, which was searched after that check, is stabler than the cell's lowest H⁺ at the edge in one of them in DD-PBE0 and HISS, and in none in r²SCAN or HSE06. With no bar set, H⁻'s filled level there (at the 50 or so sites where it stood out from the valence band) was on average 27% shallower in HSE06 than a measured state that grows with H but may be OH's, and 3 to 6% deeper in HISS and DD-PBE0. Five of hydrogen's harmonic wavenumbers in crystalline ZnO and In₂O₃ were 5.3% from measured ones in r²SCAN (root mean square, with the stretches' anharmonicity taken out), which just misses our bar of 5%. HSE06's gap of amorphous InGaZnO₄ is 21% under measured ones, and DD-PBE0's and HISS's are 8 to 9% over.", "cell": {"atoms": "In24 Ga36 Zn12 O102", "side_Å": 12.98, "film's_density_g/cm³": 5.81}, "site": "cell 7, site 93, an O that was chosen at random, apart from its cell's others", "cell's_gap_eV": {"r²SCAN": 1.61, "HSE06": 2.69, "DD-PBE0": 3.7, "HISS": 3.66, "HSE06, relaxed": 2.75}, "calculated_static_permittivity_in_the_correction": 12.9, "charges": [{"charge": "+1", "starting_structures": "59, of which 7 went to another place or bonding", "hydrogen_is": "a hydroxyl", "hydrogen": [{"nearest_O_Å": 1.017, "next_O_Å": 1.59, "between_those_O_Å": 2.6, "nearest_O's_metals": "Zn at 2.02 Å (4 O), In at 2.19 Å (6 O), In at 2.25 Å (6 O)", "Bader_charge_e": 0.64}], "from_the_chosen_site_Å": 3.37, "film's_change": {"furthest_move": "O by 1.11 Å", "move_over_0.5_Å": "6 O, 1 Zn and 1 Ga", "bonds_broken": "1 Ga–O and 2 Zn–O", "bonds_made": "4 In–O, 1 Ga–O and 2 Zn–O"}, "atoms_within_3.5_Å_xyz": "H 0.00 0.00 0.00; O 0.51 -0.83 -0.31; O -0.66 1.30 0.64; Ga 0.26 1.13 2.22; In 0.13 -0.82 -2.47; O 1.98 0.94 1.43; Zn -0.35 -2.64 -0.06; O -1.03 0.88 -2.30; In 2.54 -0.97 0.64; Ga -2.35 1.05 1.15; O 1.74 1.02 -2.48; O -0.77 -0.13 3.11; Ga 0.28 2.21 -2.41; O -1.20 -2.39 -1.90; O -3.11 -0.64 0.94; Zn 2.18 2.55 0.12; O 0.62 3.28 -0.98", "H's_wavenumbers_cm⁻¹": [2703, 1223, 1089], "formation_energy_eV": {"r²SCAN": -0.98, "HSE06": -0.83, "DD-PBE0": -0.43, "HISS": -0.54, "HSE06, relaxed": -0.75}, "of_which_the_images'_correction_in_r²SCAN_eV": 0.12}, {"charge": "0", "searched_without": "any start from the hydroxyl beside trapped electrons, which with one electron may be a form too, and the lowest", "starting_structures": "2, of which 2 gave electrons to the conduction band", "no_form": "r²SCAN found none here, and the hybrids weren't tried."}, {"charge": "−1", "searched_as": "H⁻ on metal", "starting_structures": "45, of which 7 went to another place or bonding and 9 gave electrons to the conduction band", "hydrogen_is": "H on metal", "hydrogen": [{"nearest_O_Å": 2.347, "its_metals": "Zn at 1.65 Å (4 O), Ga at 1.69 Å (4 O)", "Bader_charge_e": -0.42}], "from_the_chosen_site_Å": 3.48, "film's_change": {"furthest_move": "O by 1.15 Å", "move_over_0.5_Å": "3 O, 1 Zn and 1 Ga", "bonds_broken": "2 Zn–O", "bonds_made": "1 Ga–O and 1 Zn–O"}, "atoms_within_3.5_Å_xyz": "H 0.00 0.00 0.00; Zn 0.82 -0.74 -1.22; Ga -1.52 0.00 0.75; O -1.77 1.45 -0.54; O -0.83 -1.50 1.75; O 0.81 1.91 1.60; O 0.17 -2.53 -0.99; O 2.30 0.43 -1.69; Ga -0.88 3.04 -0.34; O -2.01 0.94 2.32; O -3.06 -1.14 0.38; O 0.20 -0.55 -3.28; O 2.25 -0.93 2.36; O 2.65 -2.15 -0.44", "H's_wavenumbers_cm⁻¹": [1742, 862, 744], "highest_filled_Kohn–Sham_level_with_over_8%_on_H,_where_near_or_over_the_valence_edge_eV": {"r²SCAN": -0.96, "HSE06": -1.9, "DD-PBE0": -2.87, "HISS": -2.7, "HSE06, relaxed": -1.94}, "formation_energy_eV": {"r²SCAN": 1.27, "HSE06": 1.16, "DD-PBE0": 0.73, "HISS": 0.76, "HSE06, relaxed": 1.12}, "of_which_the_images'_correction_in_r²SCAN_eV": 0.09, "to_add_for_a_free_energy_eV": {"for its H, against 0.05 bar of H₂": {"100 °C": 0.32}}}, {"charge": "−1", "searched_as": "a hydroxyl beside two trapped electrons", "starting_structures": "99, of which 40 gave electrons to the conduction band, 15 went to another place or bonding and 3 trapped their charge elsewhere in the film", "hydrogen_is": "a hydroxyl", "hydrogen": [{"nearest_O_Å": 0.98, "next_O_Å": 2.02, "between_those_O_Å": 2.97, "nearest_O's_metals": "Ga at 1.85 Å (4 O), Zn at 2.11 Å (5 O)", "Bader_charge_e": 0.6}], "trapped_electrons": {"of_the_highest_filled_level": "Ga with 3 O has 20% (and gains 0.56 e), In with 4 O has 18% (and gains 0.58 e)", "closest_of_those_metals": "Ga–In at 2.57 Å, against 2.97 in the perfect film"}, "from_the_chosen_site_Å": 2.6, "film's_change": {"furthest_move": "O by 1.23 Å", "move_over_0.5_Å": "3 O", "bonds_broken": "2 In–O and 1 Ga–O", "bonds_made": "1 Zn–O"}, "atoms_within_3.5_Å_xyz": "H 0.00 0.00 0.00; O 0.35 0.53 0.75; O -0.94 -1.40 -1.11; Ga -0.55 -0.05 2.26; Zn 2.33 -0.20 0.78; O 1.45 -2.05 0.50; O 1.38 -0.24 -2.19; Zn -2.54 -1.09 -0.19; O -1.98 -1.11 1.71; Ga 0.14 -2.80 -0.60; In -0.65 -0.27 -2.83; O -1.02 1.70 -2.39; In -1.99 2.40 -0.43; O -3.11 0.69 -0.63; O 0.43 -1.36 3.05; Ga 0.15 3.41 0.55", "H's_wavenumbers_cm⁻¹": [3463, 1022, 797], "trapped_electrons'_Kohn–Sham_level_eV": {"r²SCAN": -0.23, "HSE06": -0.83, "DD-PBE0": -1.73, "HISS": -1.38, "HSE06, relaxed": -0.95}, "formation_energy_eV": {"r²SCAN": 1.18, "HSE06": 0.9, "DD-PBE0": 0.47, "HISS": 0.51, "HSE06, relaxed": 0.84}, "of_which_the_images'_correction_in_r²SCAN_eV": 0.11, "to_add_for_a_free_energy_eV": {"for its H, against 0.05 bar of H₂": {"100 °C": 0.44}}, "relaxed_at_+1,_in_r²SCAN_at_the_lower_cutoff": {"over_the_form_given_at_+1_eV": 0.83, "film's_furthest_atom_from_its_first_place_Å": 0.17}}], "level_(+1/−1)_from_the_conduction_edge_eV": {"r²SCAN": 1.08, "HSE06": 0.86, "DD-PBE0": 0.45, "HISS": 0.52, "HSE06, relaxed": 0.8}, "that_level_with_each_form_at_−1_eV": {"searched as H⁻ on metal": {"r²SCAN": 1.13, "HSE06": 1.0, "DD-PBE0": 0.58, "HISS": 0.65, "HSE06, relaxed": 0.94}, "searched as a hydroxyl beside two trapped electrons": {"r²SCAN": 1.08, "HSE06": 0.86, "DD-PBE0": 0.45, "HISS": 0.52, "HSE06, relaxed": 0.8}}, "stable_charge_at_the_conduction_edge,_before_any_hop": {"r²SCAN": "+1", "HSE06": "+1", "DD-PBE0": "+1", "HISS": "+1", "HSE06, relaxed": "+1"}, "those_methods_agree_on_it": true, "notes": ["HSE06's relaxation of the perfect film moved an atom by 0.5 Å, so its formation energies may include a change of the film's own.", "In the second form at −1, in r²SCAN, the highest filled level lies over the conduction edge or within 0.3 eV of it, so in a larger cell the band may take its electrons."], "note_on_the_runs": "A run of rough relaxations has up to four, with the time of all and the steps of the longest.", "run_times": ["rough r²SCAN relaxations of a search, in our DFT code, 27 runs (175 atoms): 117 to 415 s each on 8 vCPUs (AMD EPYC).", "relaxations with a learned potential, and not DFT, 2 runs (175 atoms): 3 to 5 s each on one shared H100.", "rough r²SCAN relaxations of a search, in our DFT code, 32 runs (174 to 175 atoms): 70 to 2,173 s each on 4 vCPUs (AMD EPYC, Intel Xeon).", "r²SCAN relaxation and single point, in our DFT code, 5 runs (174 to 175 atoms): 297 to 817 s each on 8 vCPUs (AMD EPYC 9755, Intel Xeon).", "single points in HSE06, DD-PBE0, HISS, with the search for lower states, in our DFT code, 3 runs (175 atoms): 41 to 88 s each on one H100.", "HSE06 relaxation and single point, in our DFT code, 3 runs (175 atoms): 24 to 43 s each on one H100.", "r²SCAN force constants by finite differences, in our DFT code, 3 runs (175 atoms): 347 to 515 s each on 8 vCPUs (AMD EPYC, Intel Xeon).", "the molecule H₂ in each method, in our DFT code (2 atoms): 59 s on one H200.", "rough r²SCAN relaxations of a search, in our DFT code (174 atoms): 10 s on one H200.", "r²SCAN relaxation and single point, in our DFT code (174 atoms): 14 s on one H200.", "single points in HSE06, DD-PBE0, HISS, with the search for lower states, in our DFT code (174 atoms): 54 s on one H200.", "HSE06 relaxation and single point, in our DFT code (174 atoms): 26 s on one H200.", "single points in r²SCAN, HSE06, DD-PBE0, HISS, with the search for lower states, in our DFT code (174 atoms): 125 s on one H200.", "single points in HSE06, with the search for lower states, in our DFT code (174 atoms): 35 s on one H200."]}